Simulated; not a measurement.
{"formula": "LiYOTe", "space_group": "P4/nmm", "property": "spin–orbit splittings at the band edges", "method": {"name": "r²SCAN with spin–orbit coupling", "program": "dft", "known_error": "In our tests on 11 semiconductors with no atom heavier than tellurium, r²SCAN's split-off energies were typically 5% under the measured ones (in Carrier and Wei, arXiv:cond-mat/0403409), while its gaps are usually too narrow, and its spin splittings have had only one test against measurement (Sakano et al., arXiv:1205.3005)."}, "notes": ["The bands, and so the gap, were made self-consistent with spin–orbit coupling, with no atom moved.", "The crystal has an inversion, which with time reversal keeps every level twofold, so no band's spins are split.", "The remaining notes are on the crystal's structure and ground state.", "The gap in r²SCAN is typically 20 to 30% too narrow, by our tests.", "With spin–orbit coupling a gap in r²SCAN is usually too narrow, so it needn't be nearer the real one than the gap without."], "values": {"r²SCAN_gap_without_the_coupling_eV": 2.07, "r²SCAN_gap_with_the_coupling_eV": 1.96, "valence_top_at": "Γ", "conduction_bottom_at": "M", "valence_spin_splitting_meV": 0, "valence_spin_splitting_coefficient_α_eV_Å": 0, "conduction_spin_splitting_meV": 0, "conduction_spin_splitting_coefficient_α_eV_Å": 0}, "structure": {"origin_choice": 2, "cell": {"a": 4.038, "c": 9.525}, "sites": [["Li", "2a", 0.75, 0.25, 0], ["Y", "2c", 0.25, 0.25, 0.391], ["O", "2b", 0.75, 0.25, 0.5], ["Te", "2c", 0.25, 0.25, 0.8092]], "relaxed_in": "r²SCAN", "starting_structure": "a calculated one from the Open Quantum Materials Database"}, "ground_state": {"method": "r²SCAN", "program": "dft", "energy_above_hull_meV_per_atom": 45, "magnetic_order": "none"}, "notes_on_the_results": {"notes": ["Without the coupling, neither edge is a threefold level that lies clear of the other bands, so no split-off energy is given."]}, "run_times": {"this_property": ["r²SCAN+SOC single point with band energies (8 atoms, 64 k-points, with a search for the band edges over many further k-points): 13 s on 16 vCPUs (Intel Xeon)."]}}